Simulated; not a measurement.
{"formula": "Ca2Rh3PdSb4", "space_group": "P-4m2", "property": "Mössbauer parameters", "of": {"nucleus": "121Sb"}, "method": {"name": "r²SCAN", "program": "dft", "known_error": "In our tests its isomer shifts missed 16 measured ones by 0.5 mm/s on average, and its quadrupole couplings missed 83 measured ones of various elements, three of them Sb's, by 10% in the median."}, "notes": ["The parameters are for atoms at rest. Velocities are for the γ ray of 37.13 keV. The coupling is eQVzz, for the ground level's tabulated quadrupole moment Q of −543 mb (Stone, IAEA, INDC(NDS)-0833, 2021). A site's number counts its element's sites in the structure's order.", "The isomer shift is against InSb, from the density at the nucleus by a straight line that is fitted to the measured shifts of 16 sites. In our tests that line put InSb itself at +0.47 mm/s, and not at zero. How well it ranks similar crystals hasn't been tested.", "Spin–orbit coupling is left out, which can move the gradients at and beside Sb. In our tests it moved some heavy elements' by next to nothing, and Bi's in Bi₂Se₃ by over half."], "structure": {"cell": {"a": 4.557, "c": 10.412}, "sites": [["Ca", "2g", 0, 0.5, 0.246], ["Rh", "1a", 0, 0, 0], ["Rh", "2g", 0, 0.5, 0.6224], ["Pd", "1b", 0.5, 0.5, 0], ["Sb", "1c", 0.5, 0.5, 0.5], ["Sb", "1d", 0, 0, 0.5], ["Sb", "2g", 0, 0.5, 0.8696]], "relaxed_in": "r²SCAN", "starting_structure": "a calculated one from the Alexandria database"}, "values": {"sites": {"Sb1": {"isomer_shift_mm_per_s": 1.48, "quadrupole_coupling_mm_per_s": 6.78, "Vzz_1e21_V_per_m2": -15.5, "asymmetry": 0, "Vzz_axis": "along c"}, "Sb2": {"isomer_shift_mm_per_s": 1.44, "quadrupole_coupling_mm_per_s": 7.08, "Vzz_1e21_V_per_m2": -16.2, "asymmetry": 0, "Vzz_axis": "along c"}, "Sb3": {"isomer_shift_mm_per_s": 1.74, "quadrupole_coupling_mm_per_s": -1.76, "Vzz_1e21_V_per_m2": 4.0, "asymmetry": 0.08, "Vzz_axis": "at right angles to c"}}, "mean_isomer_shift_mm_per_s": 1.6}, "ground_state": {"method": "r²SCAN", "program": "dft", "energy_above_hull_meV_per_atom": 62, "magnetic_order": "none"}, "notes_on_the_results": {"notes": ["By Löwdin's projections, Sb1's valence shell holds 1.55 s and 3.41 p electrons, of which the p orbital along the axis of Vzz holds 1.30 electrons, and the two across it 1.05 each on average; Sb2's valence shell holds 1.55 s and 3.41 p electrons, of which the p orbital along the axis of Vzz holds 1.30 electrons, and the two across it 1.05 each on average; Sb3's valence shell holds 1.55 s and 3.55 p electrons, of which the p orbital along the axis of Vzz holds 1.21 electrons, and the two across it 1.17 each on average. These counts move charge from anions to cations, so they compare only between sites with like neighbours, and to about 0.03 electron. In our tests such counts followed large changes of a gradient, but not always those of about 10%. In a few test crystals an s electron was worth about −19 mm/s of shift, and a p electron +1."]}, "run_times": {"this_property": ["r²SCAN single point with electric field gradients (10 atoms, 1,800 k-points): 24 s on 16 vCPUs (AMD EPYC).", "r²SCAN single point with electric field gradients (10 atoms, 864 k-points): 34 s on 4 vCPUs (AMD EPYC).", "r²SCAN single point (10 atoms, 432 k-points): 29 s on 4 vCPUs (AMD EPYC).", "Together these used 11 vCPU-minutes."]}}